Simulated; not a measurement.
{"formula": "KCdZnF6", "space_group": "P312", "property": "relaxed structure and formation energy", "method": {"name": "r²SCAN", "program": "dft", "known_error": "On oxides and halides in our tests, it missed measured formation enthalpies by 0.07 eV per atom and volumes by 1% on average. Its competing phases and elements may have used any of our builds. Put on one zero, their energies agreed within 0.13 meV per atom in nine of ten, but about one magnetic run in fifty ended in another state."}, "notes": ["A learned potential took the relaxation's first steps, and DFT finished it. No distortion of lower symmetry was looked for, except any that an order of spins or orbitals brings, so the crystal may be unstable against one.", "The hull is built from a list of measured and predicted phases of these elements, in the same method. Most of those were relaxed by a learned potential and then loosely by DFT, which in a few left the potential's cell as it was.", "The formation energy is relative to bcc K, hcp Cd, hcp Zn and F₂ molecules.", "Our list of phases has no other structure of this formula, so none was compared.", "Without a U, r²SCAN can turn an insulating oxide or halide with moments into a metal.", "r²SCAN can give a metal moments that are too large, or that the real one lacks, and can choose the wrong order."], "caution": "Some of these results are doubtful; see the notes after them.", "values": {"formation_energy_eV_per_atom": -2.338, "energy_above_hull_meV_per_atom": 78, "cohesive_energy_eV_per_atom": 3.3, "band_gap_eV": 0.0, "states_at_fermi_level_per_eV_per_atom": 0.66, "unenhanced_sommerfeld_coefficient_mJ_per_K2_per_mol_of_atoms": 1.55, "density_g_per_cm3": 3.68, "volume_Å3_per_atom": 16.57, "magnetic_order": "ferromagnetic", "kind_of_order_is_decided_in_this_method": false, "net_moment_μB_per_formula_unit": 1.0, "dimensions_of_bonding": 3, "is_polar": false, "nearest_neighbours_Å": {"Zn–F": 1.95, "Cd–F": 2.2, "K–F": 2.68}, "neighbours": {"K": "6 F at 2.68 Å [KF₆ octahedron, angles 86 to 99°]", "Cd": "6 F at 2.20 Å [CdF₆ octahedron, angles 73 to 97°]", "Zn": "6 F at 1.95 Å [ZnF₆ octahedron, angles 84 to 94°]", "F": "1 Zn at 1.95 Å, 1 Cd at 2.20 Å (Zn–F–Cd 102°) and 1 K at 2.68 Å"}, "shortest_distances_of_other_pairs_Å": {"Cd–Zn": 3.23}, "lowest_mixture_of_other_formulas": [{"formula": "K4Zn3F12", "space_group": "I4_1/amd", "share_of_atoms": 0.384, "formation_energy_eV_per_atom": -2.581, "structure_is_by_analogy": true}, {"formula": "CdF2", "space_group": "Fm-3m", "share_of_atoms": 0.333, "formation_energy_eV_per_atom": -2.495, "structure_is_from": "the Materials Project"}, {"formula": "K3Zn5F15", "space_group": "P4/mbm", "share_of_atoms": 0.232, "formation_energy_eV_per_atom": -2.546, "structure_is_by_analogy": true}, {"formula": "F2", "space_group": "C2/c", "share_of_atoms": 0.051, "formation_energy_eV_per_atom": -0.048, "structure_is_from": "the Materials Project"}], "energy_above_that_mixture_meV_per_atom": 78}, "structure": {"cell": {"a": 5.587, "c": 5.516}, "sites": [["K", "1a", 0, 0, 0], ["Cd", "1d", "1/3", "2/3", 0.5], ["Zn", "1f", "2/3", "1/3", 0.5], ["F", "6l", 0.392, 0.0328, 0.7004]], "relaxed_in": "r²SCAN", "before_relaxation": {"source": "a calculated one from the Alexandria database", "space_group": "P312", "cell": {"a": 5.701, "c": 5.547}, "sites": [["K", "1a", 0, 0, 0], ["Cd", "1d", "1/3", "2/3", 0.5], ["Zn", "1f", "2/3", "1/3", 0.5], ["F", "6l", 0.3915, 0.0308, 0.7034]]}}, "notes_on_the_results": {"notes": ["The states at the Fermi level are averaged over about 0.1 eV. Its bands overlap so little that this average may be what gives it most of them, so they and the Sommerfeld coefficient are only rough.", "Through its 6 F, Cd shares edges with 3 Zn. Through its 6 F, Zn shares edges with 3 Cd. That count leaves out K.", "The magnetic order is undecided, since the lowest states are too close to rank with confidence.", "The Zn ions lie on a symmetry axis and, by a rough count from the net moment, may have their d level partly filled. Uniform strains that split it led to no clearly lower state, but no run started from a Jahn–Teller distortion that alternates from ion to ion. So r²SCAN could have missed a gap that needs such a distortion, or an order of the orbitals or charges.", "Any gap is under 0.05 eV, as the valence and conduction bands touch or nearly do."]}, "run_times": {"relaxation_and_ground_state": ["The learned potential PET-MAD, first guess at the structure, which DFT may not use (9 atoms): 13 s on 4 vCPUs (Intel Xeon).", "r²SCAN single point, 8 runs: from 10 s (9 atoms, 150 k-points, light settings) to 22 s (18 atoms, 75 k-points, spin-polarised, light settings) on 4 vCPUs (Intel Xeon), summing to 2.2 min.", "r²SCAN single point, 6 runs (spin-polarised): from 12 s (18 atoms, 384 k-points) to 32 s (18 atoms, 96 k-points, light settings) on 16 vCPUs, summing to 2.1 min.", "r²SCAN relaxation (9 atoms, 7×7×7 k-mesh, spin-polarised, 7 steps): 21 s on 16 vCPUs (Intel Xeon).", "r²SCAN single point with band energies, 2 runs (9 atoms, 768 k-points, spin-polarised): 10 s (bands at 15 k-points) and 37 s (bands at 176 k-points) on 16 vCPUs.", "Together these used 61 vCPU-minutes."]}}